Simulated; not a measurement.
{"formula": "Sc2RhAl", "space_group": "F-43m", "property": "band gap", "method": {"name": "HSE06, without phonons or spin–orbit coupling, but for the values that name the coupling", "program": "dft", "known_error": "In our tests on 13 compounds of Ru, Rh or Os without moments, to which it gave under 2.3 eV, HSE06's gap was always wider than the measured one, by 0.35 eV on average."}, "notes": ["HSE06's band edges were sought on its k-mesh, at points where the ground state's bands lie at or near their edges, and where its own levels pointed to a narrower gap. So a place that symmetry doesn't fix is usually taken from those bands, and is only rough.", "Coordinates of k are in the reciprocal axes of the conventional cell."], "caution": "The crystal's structure or ground state is in some doubt; see the notes after the results.", "structure": {"cell": {"a": 6.485}, "sites": [["Sc", "4a", 0, 0, 0], ["Sc", "4c", 0.25, 0.25, 0.25], ["Rh", "4b", 0.5, 0.5, 0.5], ["Al", "4d", 0.75, 0.75, 0.75]], "relaxed_in": "r²SCAN", "starting_structure": "a calculated one from the Open Quantum Materials Database"}, "values": {"band_gap_eV": 0.69, "gap_type": "indirect", "valence_top_at": "Γ", "conduction_bottom_at": "near k = (0.49, 0.49, 0)", "least_direct_gap_eV": 1.29, "least_direct_gap_at": "near k = (0.33, 0, 0)", "band_gap_with_spin_orbit_eV": 0.67}, "ground_state": {"method": "r²SCAN", "program": "dft", "energy_above_hull_meV_per_atom": 89, "band_gap_eV": 0.41, "magnetic_order": "none"}, "notes_on_the_results": {"notes": ["The gap with spin–orbit coupling is HSE06's, less the 0.02 eV that the coupling takes from the gap in r²SCAN on this structure.", "The remaining notes are on the crystal's structure and ground state.", "Another structure of this formula, one from Alexandria in space group P4/mmm, lies 60 meV per atom below the crystal."]}, "run_times": {"this_property": ["HSE06 single point with band energies (4 atoms, 6×6×6 k-mesh, bands at 3 k-points): 15 s on 16 vCPUs (Intel Xeon).", "r²SCAN+SOC single point with band energies (4 atoms, 6×6×6 k-mesh, with a search for the band edges over many further k-points): 15 s on 4 vCPUs (Intel Xeon).", "Together these used 5.0 vCPU-minutes.", "Of these, the runs added for a study of the band edges with spin–orbit coupling (methods run: r²SCAN+SOC) used 60 vCPU-seconds.", "A calculation may also rest on runs that weren't added for it."]}}